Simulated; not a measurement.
{"formula": "ScAlSi", "space_group": "P-62m", "property": "plasma frequency and Fermi velocity", "method": {"name": "r²SCAN", "program": "The DFT code and BoltzTraP2 26.3.1", "known_error": "In our tests on 28 metals, its plasma frequencies missed the measured ones by 13% in the median and were mostly too high, most of all in the magnets Fe and FeSn, at 1.7 and 2.6 times the measured."}, "notes": ["BoltzTraP2 interpolated the bands from 312 irreducible k-points. The sums over the Fermi surface are at 300 K, without spin–orbit coupling. The plasma frequency is Drude's, unscreened. All electrons are taken to have one mean free path λ, which isn't calculated. Correlations that make electrons heavier are left out."], "caution": "The crystal's structure or ground state is in some doubt; see the notes after the results.", "structure": {"cell": {"a": 6.78, "c": 3.857}, "sites": [["Sc", "3f", 0.3898, 0, 0], ["Al", "3g", 0.7405, 0, 0.5], ["Si", "1a", 0, 0, 0], ["Si", "2d", "1/3", "2/3", 0.5]], "relaxed_in": "r²SCAN", "starting_structure": "a calculated one from the Open Quantum Materials Database"}, "values": {"plasma_frequency_eV": 2.56, "rms_fermi_velocity_1e5_m_per_s": 3.35, "resistivity_times_mean_free_path_1e-16_ohm_m2": 26.7, "lowest_plasma_frequency_eV": 2.37, "highest_plasma_frequency_eV": 2.91, "resistivity_times_mean_free_path_along_best_axis_1e-16_ohm_m2": 22.1, "resistivity_times_mean_free_path_along_worst_axis_1e-16_ohm_m2": 29.8}, "ground_state": {"method": "r²SCAN", "program": "dft", "energy_above_hull_meV_per_atom": 54, "magnetic_order": "none"}, "notes_on_the_results": {"notes": ["The plasma frequency is 2.37 eV in the ab plane and 2.91 along c, with a root mean square of 2.56. On their own k-mesh, these sums have 0.38 states per eV and atom at the Fermi level.", "The resistivity times λ is 29.8 × 10⁻¹⁶ Ω m² in the ab plane and 22.1 along c, with a harmonic mean of 26.7.", "The remaining notes are on the crystal's structure and ground state.", "Another structure of this formula, one built by analogy with a form of ScAlGe, in space group Cmcm, lies 43 meV per atom below the crystal."]}, "run_times": {"this_property": ["r²SCAN single point with band energies, 2 runs (9 atoms, 360 k-points): 15 s (bands at 56 k-points) and 17 s (bands at 126 k-points) on 4 vCPUs (Intel Xeon).", "r²SCAN single point with band energies, 3 runs (9 atoms, 360 k-points): from 10 s to 17 s (both of those: bands at 320 k-points) on 16 vCPUs (Intel Xeon), summing to 38 s.", "BoltzTraP2, band interpolation and Boltzmann transport, 3 runs (9 atoms, 5 bands): from 2 s (56 irreducible k-points) to 3 s (312 irreducible k-points) on 4 vCPUs (AMD EPYC), summing to 7 s.", "Together these used 13 vCPU-minutes."]}}